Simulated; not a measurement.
{"material": "amorphous SiO₂/largely crystalline HfO₂ with an oxide layer of 75% Eu and 25% Ga", "family": "dipole layers between amorphous silica and largely crystalline hafnia", "design": {"dopant": "Ga", "codopant": "Eu", "share": 75}, "added_cations_1e14_per_cm2": {"Eu": 5.44, "Ga": 1.81}, "method": "Learned potentials made this structure. NEP89 quenched the two films, and PET-MAD relaxed them, and then, with every mass set to 25 u, melted the middle of the stack at 5000 K, held it at 3200 K for 4.5 ps, cooled it to 1400 K in 9 ps and then to 100 K, and relaxed it. r²SCAN in VASP at 420 eV (PAW, Γ point, dipole correction) then relaxed it for up to 12 steps, towards 0.12 eV/Å. Atoms tagged 0 stayed where the potentials put them, and those tagged 2 moved as one body. A threshold shift is the vacuum step of a blank, which is the same stack with a layer of HfO₂, less this stack's. The learned potential is poor for open 4f shells, so it melted Y in place of Eu, and only the DFT relaxation tells the two apart. There Eu is trivalent, with its 4f electrons held in the core, so their levels are left out of the gap. Our DFT code has no PAW file of Eu, Gd or Yb with 4f in the core, so VASP calculated these cells. The undoped ones are our DFT code's.", "check_against_measurements": "This method missed its check: for six elements, differences between mean shifts were 0.32 V off, where 0.25 was allowed and predicting no change gives 0.44. That supports a large change's direction, and not its size. The other quantities are unchecked. No measured shift was compared for Eu. No measured shift was compared for Ga.", "limits": "There is no silicon channel, gate metal or fixed charge, and the layer was put at the interface by hand. The potentials have no explicit long-range electrostatics. PET-MAD's energies favour large dipoles more than r²SCAN's do, so it probably exaggerates differences between layers. The slab's free faces can set its gap. The melt's height is fixed by an assumed volume for each oxide, which the added thickness mostly repeats.", "note": "This is one small glass. Its step scatters from glass to glass by 0.6 to 1.2 V, depending on the layer, so only the mean of many is a prediction. A state's shares are of its weight inside VASP's PAW spheres, and another division would give other shares.", "zero_of_the_shifts": "The blank only adds HfO₂ to HfO₂, which should shift nothing, yet its vacuum step lies 0.26 ± 0.05 V from that of the stack with no layer, for an unknown cause. So the zero of these shifts is unsure by about that much, and those from the blank were mostly more negative than the measured ones.", "threshold_shift_of_all_cells_V": {"mean": -0.338, "standard_error": 0.074, "cells": 128, "mean_from_the_stack_with_no_layer": -0.073}, "r2SCAN": {"vacuum_step_hafnia_less_silica_eV": -1.215, "slab_gap_eV": 3.985, "highest_filled_state_shares": {"Si": 0.0, "O": 0.9, "Hf": 0.08, "Eu": 0.01, "Ga": 0.0}, "lowest_empty_state_shares": {"Si": 0.0, "O": 0.14, "Hf": 0.86, "Eu": 0.0, "Ga": 0.0}, "threshold_shift_V": -0.717, "largest_force_left_eV_per_angstrom": 0.291, "dopants": {"Eu": {"effective_coordination_number": 4.57, "oxygen_bond_angstrom": 2.275, "share_of_its_oxygens_on_Si": 0.45, "share_of_its_oxygens_on_Hf": 0.45}, "Ga": {"effective_coordination_number": 4.4, "oxygen_bond_angstrom": 1.901, "share_of_its_oxygens_on_Si": 0.0, "share_of_its_oxygens_on_Hf": 0.89}}, "Si_O_Si_bridges": 44, "oxygens_on_one_Si": 8, "O_O_bonds": 0}, "structure_from_the_learned_potentials": {"cell_angstrom": [10.5, 10.5, 29.0], "elements": "Si O O O O Si Si O O O Si O Si O O Si Si O Si Si O O O O O O O Si O O Si O O O O O O O Si O Si Si O O Si O Si O O O O Si O O O O Si O O O Si O O Si O O Si O O Si Si Si O Hf Hf O O O O O O O O Hf O Hf O O O O O Hf O Hf O Hf O O O O O Hf Hf O O Hf Hf O O O O O Hf Hf O O O O Hf Hf O O O O Hf Hf O O O O Hf Hf O O Hf Hf O Hf Hf O O O Hf O O Eu O Ga Eu Ga O O O Eu O O O O O Eu Eu O Eu O", "tags": "00000101101101110010101010110010110000110110010101101101111000011010010022122212111111222121212112212111221211122211112212211211122222211221221111111111111111111111", "positions_angstrom": [[2.89, 8.423, 5.723], [7.888, 6.806, 6.071], [8.286, 2.009, 7.049], [9.665, 8.575, 5.575], [4.387, 8.602, 5.147], [0.018, 3.674, 13.7], [6.776, 9.222, 8.604], [4.285, 3.744, 9.646], [0.412, 4.859, 12.654], [8.072, 8.752, 7.74], [9.332, 1.286, 12.64], [0.141, 6.136, 10.338], [1.938, 3.24, 6.79], [8.287, 2.115, 9.928], [6.782, 4.46, 13.128], [9.418, 5.224, 9.788], [1.843, 8.073, 8.264], [3.144, 2.26, 6.31], [6.514, 8.185, 13.641], [1.388, 6.0, 6.265], [5.876, 2.029, 10.558], [4.971, 0.527, 5.558], [2.483, 9.627, 12.111], [1.742, 9.541, 5.366], [8.29, 5.35, 10.973], [8.966, 5.626, 8.259], [5.884, 6.144, 11.426], [7.286, 5.702, 12.227], [0.643, 9.047, 7.723], [0.4, 2.81, 6.486], [9.887, 2.142, 9.876], [2.182, 4.626, 6.027], [4.027, 7.783, 10.864], [6.158, 8.715, 12.107], [7.006, 9.18, 5.312], [5.868, 2.868, 6.002], [1.496, 6.551, 7.796], [10.315, 5.756, 5.967], [2.552, 8.285, 11.295], [6.314, 7.975, 9.546], [8.16, 8.385, 6.146], [7.24, 1.14, 10.636], [7.843, 0.818, 12.106], [10.125, 0.452, 6.095], [8.85, 5.644, 6.636], [1.189, 2.611, 13.884], [0.329, 9.528, 6.185], [2.347, 2.116, 10.496], [4.987, 1.571, 8.061], [10.134, 3.739, 9.777], [1.857, 8.335, 9.824], [9.874, 1.693, 7.067], [10.346, 1.438, 11.294], [7.055, 10.394, 9.649], [2.157, 7.042, 5.287], [5.109, 7.543, 14.223], [5.603, 7.715, 10.967], [2.386, 4.743, 10.892], [7.078, 9.332, 14.578], [5.635, 9.435, 7.477], [4.702, 1.822, 6.469], [6.578, 3.609, 8.363], [3.113, 8.473, 7.34], [1.174, 5.693, 11.506], [10.102, 0.341, 13.648], [1.97, 3.516, 8.375], [2.663, 3.5, 9.824], [10.328, 1.296, 8.552], [8.047, 4.34, 6.172], [5.441, 2.726, 9.138], [7.188, 3.207, 6.894], [5.518, 9.542, 5.864], [3.521, 2.074, 22.025], [0.02, 0.604, 23.418], [1.787, 7.839, 18.03], [7.016, 2.074, 22.029], [5.265, 4.561, 23.795], [5.271, 7.003, 23.846], [5.066, 8.722, 20.022], [5.272, 9.811, 23.791], [1.906, 6.497, 16.274], [3.306, 3.613, 17.981], [8.778, 8.688, 20.234], [3.651, 10.425, 19.885], [9.993, 4.398, 15.065], [10.366, 4.735, 19.764], [0.017, 4.602, 21.838], [0.015, 7.325, 22.032], [0.026, 9.853, 21.834], [9.13, 6.377, 16.952], [1.773, 9.808, 23.789], [5.202, 7.393, 18.392], [3.518, 4.603, 21.839], [3.695, 4.685, 19.607], [0.018, 2.077, 22.032], [7.039, 4.483, 19.679], [1.91, 8.846, 19.87], [3.518, 7.323, 22.035], [8.766, 4.562, 23.793], [8.813, 3.329, 20.132], [7.023, 7.321, 22.026], [1.829, 2.22, 18.368], [0.234, 5.379, 16.712], [3.808, 8.394, 17.143], [1.772, 1.75, 23.841], [3.521, 0.604, 23.416], [3.953, 6.578, 15.507], [8.764, 7.006, 23.853], [7.06, 8.292, 18.306], [7.468, 3.669, 17.868], [8.716, 0.677, 19.861], [3.524, 9.848, 21.834], [7.019, 5.855, 23.422], [8.767, 3.192, 22.32], [5.285, 3.481, 20.209], [3.278, 6.554, 18.908], [3.85, 2.412, 13.153], [5.313, 6.123, 16.763], [7.017, 0.606, 23.42], [8.768, 8.441, 22.317], [5.413, 0.708, 20.044], [1.766, 4.558, 23.794], [8.772, 9.814, 23.786], [0.716, 6.153, 18.645], [8.625, 1.968, 18.233], [1.768, 8.439, 22.317], [4.355, 0.487, 15.457], [10.318, 8.622, 18.256], [1.738, 0.935, 20.013], [5.266, 1.755, 23.848], [5.268, 3.194, 22.32], [5.271, 8.44, 22.319], [1.762, 7.0, 23.847], [7.019, 9.851, 21.837], [0.014, 5.854, 23.423], [6.992, 9.998, 19.658], [1.77, 3.733, 20.108], [1.769, 3.192, 22.318], [3.516, 5.853, 23.425], [5.609, 5.851, 19.552], [8.766, 1.754, 23.847], [7.02, 4.599, 21.838], [10.495, 10.095, 19.691], [1.829, 1.985, 16.347], [1.876, 7.013, 12.108], [7.626, 3.876, 15.582], [10.489, 1.009, 18.069], [8.793, 7.486, 18.56], [3.738, 2.705, 15.382], [3.23, 10.127, 16.534], [3.319, 0.688, 18.063], [7.14, 0.595, 17.893], [8.67, 1.872, 16.115], [6.558, 0.573, 15.761], [3.832, 4.884, 14.479], [0.029, 3.692, 17.98], [7.612, 6.949, 13.238], [1.526, 9.492, 16.48], [9.177, 2.832, 13.2], [0.199, 0.728, 15.77], [2.152, 1.223, 12.387], [5.969, 2.668, 15.408], [4.603, 4.247, 12.54], [8.634, 5.887, 19.612]]}, "structure_after_r2SCAN": {"cell_angstrom": [10.5, 10.5, 29.0], "elements": "Si O O O O Si Si O O O Si O Si O O Si Si O Si Si O O O O O O O Si O O Si O O O O O O O Si O Si Si O O Si O Si O O O O Si O O O O Si O O O Si O O Si O O Si O O Si Si Si O Hf Hf O O O O O O O O Hf O Hf O O O O O Hf O Hf O Hf O O O O O Hf Hf O O Hf Hf O O O O O Hf Hf O O O O Hf Hf O O O O Hf Hf O O O O Hf Hf O O Hf Hf O Hf Hf O O O Hf O O Eu O Ga Eu Ga O O O Eu O O O O O Eu Eu O Eu O", "tags": "00000101101101110010101010110010110000110110010101101101111000011010010022122212111111222121212112212111221211122211112212211211122222211221221111111111111111111111", "positions_angstrom": [[2.89, 8.423, 5.723], [7.888, 6.806, 6.071], [8.286, 2.009, 7.049], [9.665, 8.575, 5.575], [4.387, 8.602, 5.147], [0.077, 3.544, 13.579], [6.776, 9.222, 8.604], [4.294, 3.73, 9.645], [0.296, 4.827, 12.591], [8.072, 8.752, 7.74], [9.416, 1.142, 12.545], [0.212, 6.091, 10.277], [1.938, 3.24, 6.79], [8.287, 2.116, 9.952], [6.89, 4.253, 12.986], [9.489, 5.182, 9.733], [1.843, 8.073, 8.264], [3.144, 2.26, 6.31], [6.653, 7.95, 13.548], [1.388, 6.0, 6.265], [5.897, 2.057, 10.577], [4.971, 0.527, 5.558], [2.639, 9.398, 12.184], [1.742, 9.541, 5.366], [8.368, 5.225, 10.888], [8.966, 5.626, 8.259], [5.993, 5.991, 11.308], [7.368, 5.523, 12.123], [0.643, 9.047, 7.723], [0.4, 2.81, 6.486], [9.885, 2.123, 9.856], [2.182, 4.626, 6.027], [4.091, 7.585, 10.818], [6.266, 8.527, 12.047], [7.006, 9.18, 5.312], [5.868, 2.868, 6.002], [1.496, 6.551, 7.796], [10.315, 5.756, 5.967], [2.642, 8.117, 11.282], [6.342, 7.935, 9.488], [8.16, 8.385, 6.146], [7.245, 1.122, 10.644], [7.893, 0.699, 12.069], [10.125, 0.452, 6.095], [8.85, 5.644, 6.636], [1.371, 2.641, 13.682], [0.329, 9.528, 6.185], [2.489, 1.95, 10.38], [4.987, 1.571, 8.061], [10.182, 3.696, 9.705], [1.929, 8.318, 9.826], [9.874, 1.693, 7.067], [10.396, 1.345, 11.193], [7.008, 10.418, 9.624], [2.157, 7.042, 5.287], [5.253, 7.297, 14.112], [5.672, 7.556, 10.899], [2.332, 4.557, 10.908], [7.312, 9.034, 14.487], [5.635, 9.435, 7.477], [4.702, 1.822, 6.469], [6.578, 3.609, 8.363], [3.113, 8.473, 7.34], [1.176, 5.58, 11.48], [10.263, 0.165, 13.456], [1.97, 3.516, 8.375], [2.675, 3.394, 9.8], [10.328, 1.296, 8.552], [8.047, 4.34, 6.172], [5.452, 2.72, 9.132], [7.188, 3.207, 6.894], [5.518, 9.542, 5.864], [3.746, 1.604, 21.756], [0.246, 0.133, 23.149], [2.016, 7.411, 17.816], [7.242, 1.603, 21.761], [5.491, 4.091, 23.526], [5.497, 6.532, 23.577], [5.272, 8.252, 19.766], [5.498, 9.34, 23.522], [2.082, 6.083, 16.085], [3.474, 3.178, 17.702], [9.018, 8.23, 19.986], [3.858, 9.953, 19.637], [10.015, 4.167, 14.97], [10.574, 4.305, 19.533], [0.243, 4.131, 21.569], [0.24, 6.855, 21.764], [0.251, 9.382, 21.565], [9.245, 5.943, 16.787], [1.999, 9.338, 23.52], [5.444, 6.958, 18.157], [3.743, 4.132, 21.57], [3.914, 4.218, 19.345], [0.244, 1.606, 21.763], [7.254, 4.081, 19.489], [2.125, 8.385, 19.64], [3.744, 6.852, 21.766], [8.992, 4.091, 23.524], [9.04, 2.892, 19.892], [7.248, 6.851, 21.758], [2.013, 1.749, 18.141], [0.411, 5.011, 16.549], [4.061, 7.954, 16.928], [1.998, 1.279, 23.572], [3.747, 0.133, 23.147], [4.139, 6.247, 15.335], [8.99, 6.535, 23.584], [7.271, 7.87, 18.094], [7.64, 3.281, 17.709], [8.92, 0.219, 19.643], [3.75, 9.377, 21.566], [7.244, 5.385, 23.153], [8.992, 2.721, 22.051], [5.495, 3.044, 19.951], [3.508, 6.08, 18.617], [4.008, 2.067, 13.021], [5.602, 5.686, 16.473], [7.243, 0.135, 23.152], [8.994, 7.971, 22.049], [5.608, 0.23, 19.825], [1.992, 4.087, 23.525], [8.998, 9.344, 23.517], [0.887, 5.776, 18.459], [8.812, 1.58, 18.025], [1.994, 7.968, 22.048], [4.548, 0.17, 15.24], [10.529, 8.245, 17.989], [1.957, 0.477, 19.788], [5.492, 1.284, 23.579], [5.493, 2.723, 22.051], [5.497, 7.969, 22.05], [1.988, 6.53, 23.578], [7.245, 9.381, 21.568], [0.239, 5.383, 23.154], [7.205, 9.575, 19.425], [1.991, 3.274, 19.848], [1.995, 2.721, 22.049], [3.741, 5.383, 23.156], [5.814, 5.399, 19.275], [8.992, 1.284, 23.578], [7.245, 4.129, 21.57], [10.696, 9.673, 19.47], [1.939, 1.452, 16.126], [1.934, 6.863, 12.07], [7.615, 3.942, 15.528], [10.687, 0.622, 17.937], [9.015, 7.069, 18.36], [3.853, 2.42, 15.266], [3.472, 9.712, 16.281], [3.523, 0.263, 17.837], [7.313, 0.231, 17.725], [8.871, 1.49, 15.996], [6.77, 0.378, 15.565], [3.967, 4.612, 14.286], [0.238, 3.312, 17.749], [7.733, 6.723, 13.161], [1.799, 8.983, 16.308], [9.266, 2.67, 13.086], [0.293, 0.114, 15.672], [2.207, 1.015, 12.307], [6.104, 2.494, 15.256], [4.726, 3.918, 12.323], [8.848, 5.446, 19.424]]}, "run_times": ["melt and quench of 2 cells with the learned potential PET-MAD, 64 runs (164 atoms): 2,820 to 4,438 s each on 4 vCPUs (AMD EPYC, Intel Xeon).", "r²SCAN relaxation in VASP, 128 runs (164 atoms): 998 to 4,667 s each on 16 vCPUs (AMD EPYC, Intel Xeon).", "HSE06 single point in VASP, 4 runs (164 atoms): 1,735 to 1,908 s each on 16 vCPUs (AMD EPYC, Intel Xeon)."]}